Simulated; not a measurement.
{"formula": "Ba6MgGa", "space_group": "I4/mmm", "property": "Bader charges", "method": {"name": "r²SCAN, with Bader's analysis of an all-electron density by linearised augmented plane waves (LAPW), on the structure that was relaxed by PAW", "program": "The DFT code, after a first analysis in the DFT code", "known_error": "LAPW is used since a first analysis by PAW showed a very flat density between the atoms. There a small change of the density can create, remove or multiply the electrons outside the atoms, and the DFT code warns that even a small error or strain can change an atom's charge by over 1 e. We give no figure for LAPW's own error, and these values are for one functional, one volume and one k-mesh, and for its default basis. A larger basis can still change or remove a faint maximum."}, "notes": ["Sites are numbered by element in the order of the structure's list, and are given only where an element's atoms differ by 0.05 e or more.", "A Bader charge is not an oxidation state: in a salt it's usually smaller, and in an alloy it also counts how the atoms share the space.", "Our own script averages the atoms' charges, and gives any maximum of the density on a bond between two like atoms of a non-metal or metalloid to those atoms.", "Electrons between the atoms, as in an electride, count as an atom's unless the density has a maximum there."], "caution": "The crystal's structure or ground state is in some doubt; see the notes after the results.", "values": {"mean_charges_e": {"Ba": 0.51, "Mg": -1.09, "Ga": -1.79}, "charges_of_unlike_sites_e": {"Ba1": -0.05, "Ba2": 0.78}, "mean_basin_volumes_Å3": {"Ba": 51.7, "Mg": 48.6, "Ga": 53.0}, "electrons_outside_the_atoms_per_formula_unit": 0.16}, "structure": {"cell": {"a": 5.978, "c": 23.276}, "sites": [["Ba", "4e", 0, 0, 0.2492], ["Ba", "8g", 0, 0.5, 0.0882], ["Mg", "2a", 0, 0, 0], ["Ga", "2b", 0, 0, 0.5]], "relaxed_in": "r²SCAN", "starting_structure": "a calculated one from the Alexandria database"}, "ground_state": {"method": "r²SCAN", "program": "dft", "energy_above_hull_meV_per_atom": null, "magnetic_order": "antiferromagnetic"}, "notes_on_the_results": {"notes": ["The density has maxima away from the nuclei, whose 0.16 electrons per formula unit belong to no atom.", "Those maxima are faint: on the way to a nearby nucleus the density falls by at most 0.089%. The charges of a formula unit's atoms add up to the electrons outside the atoms, and so depend on them too.", "No other run in this record confirms LAPW's figures.", "The LAPW run was spin-polarised, and its cell of 16 atoms ended with an absolute magnetisation of 6.18 μB, for the first analysis's 6.15.", "The remaining notes are on the crystal's structure and ground state.", "DFT often gives a metal weak moments that the real one lacks, so this one's may not be real."]}, "run_times": {"this_property": ["r²SCAN single point with Bader charges, 2 runs (16 atoms, 144 k-points, spin-polarised): 3.4 to 15 min each on 16 vCPUs (AMD EPYC).", "r²SCAN all-electron LAPW single point with Bader charges (16 atoms, 144 k-points, spin-polarised): 10 min on 16 vCPUs (Intel Xeon).", "Together these used 7.5 vCPU-hours."]}}